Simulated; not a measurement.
{"formula": "Ta2Se9", "space_group": "C2/c", "property": "spin–orbit splittings at the band edges", "method": {"name": "r²SCAN with spin–orbit coupling", "program": "dft", "known_error": "In our tests on 11 semiconductors with no atom heavier than tellurium, r²SCAN's split-off energies were typically 5% under the measured ones (in Carrier and Wei, arXiv:cond-mat/0403409), while its gaps are usually too narrow, and its spin splittings have had only one test against measurement (Sakano et al., arXiv:1205.3005)."}, "notes": ["The bands, and so the gap, were made self-consistent with spin–orbit coupling, with no atom moved.", "The crystal has an inversion, which with time reversal keeps every level twofold, so no band's spins are split.", "Coordinates of k are in the reciprocal axes of the conventional cell."], "caution": "The crystal's structure or ground state is in some doubt; see the notes after the results.", "values": {"r²SCAN_gap_without_the_coupling_eV": 0.6, "r²SCAN_gap_with_the_coupling_eV": 0.6, "valence_top_at": "zone-boundary point k = (0, 1, 0)", "conduction_bottom_at": "near k = (0.17, 0.96, −0.38)", "valence_spin_splitting_meV": 0, "valence_spin_splitting_coefficient_α_eV_Å": 0, "conduction_spin_splitting_meV": 0, "conduction_spin_splitting_coefficient_α_eV_Å": 0}, "structure": {"cell": {"a": 10.887, "b": 12.798, "c": 8.178, "beta": 95.09}, "sites": [["Ta", "8f", 0.1313, 0.2315, 0.4137], ["Se", "4e", 0, 0.0814, 0.25], ["Se", "8f", 0.0588, 0.1475, 0.9583], ["Se", "8f", 0.1038, 0.3065, 0.1031], ["Se", "8f", 0.1615, 0.3484, 0.6793], ["Se", "8f", 0.2344, 0.4186, 0.4433]], "relaxed_in": "r²SCAN+rVV10", "starting_structure": "a guess, made by putting other elements into another crystal's structure, and relaxing or resizing it with learned potentials"}, "ground_state": {"method": "r²SCAN+rVV10", "program": "dft", "energy_above_hull_meV_per_atom": 31, "magnetic_order": "none"}, "notes_on_the_results": {"notes": ["Without the coupling, neither edge is a threefold level that lies clear of the other bands, so no split-off energy is given.", "The remaining notes are on the crystal's structure and ground state.", "At its size, the gap in r²SCAN+rVV10 is typically 20 to 40% too narrow, by our tests, and can be under half the real one."]}, "run_times": {"this_property": ["r²SCAN single point (22 atoms, 24 k-points): 21 s on 4 vCPUs (AMD EPYC).", "r²SCAN single point (22 atoms, 75 k-points): 18 s on 16 vCPUs (AMD EPYC).", "r²SCAN single point with band energies, 3 runs (22 atoms, 48 k-points): from 16 s (bands at 16 k-points) to 41 s (bands at 102 k-points) on 16 vCPUs (AMD EPYC), summing to 74 s.", "r²SCAN+SOC single point with band energies (22 atoms, 30 k-points, with a search for the band edges over many further k-points): 39 s on 16 vCPUs (AMD EPYC).", "Together these used 36 vCPU-minutes."]}}